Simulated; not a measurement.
{"formula": "Ca2LaAu2", "space_group": "P4/mbm", "property": "Mössbauer parameters", "of": {"nucleus": "197Au"}, "method": {"name": "r²SCAN", "program": "dft", "known_error": "Those of linear gold(I) were 11 to 38% too small, and those of square-planar gold(III) up to 1.9 mm/s off, most of all where the measured one is near zero."}, "notes": ["Spin–orbit coupling is left out, which can move the gradients at and beside Au. In our tests it moved some heavy elements' by next to nothing, and Bi's in Bi₂Se₃ by over half.", "The line was fitted to shifts from −1.47 to +2.45 mm/s, so one outside that range may be further off."], "structure": {"cell": {"a": 7.916, "c": 4.464}, "sites": [["Ca", "4g", 0.1612, 0.6612, 0], ["La", "2b", 0, 0, 0.5], ["Au", "4h", 0.3691, 0.8691, 0.5]], "relaxed_in": "r²SCAN", "starting_structure": "a calculated one from the Alexandria database"}, "values": {"sites": {"Au": {"isomer_shift_mm_per_s": null, "quadrupole_splitting_mm_per_s": 1.8, "Vzz_1e21_V_per_m2": 16.3, "asymmetry": 0.53, "Vzz_axis": "at right angles to c"}}}, "ground_state": {"method": "r²SCAN", "program": "dft", "energy_above_hull_meV_per_atom": 50, "magnetic_order": "none"}, "notes_on_the_results": {"notes": ["The parameters are for atoms at rest. Velocities are for the γ ray of 77.3 keV. The splitting has the sign of eQVzz, for the ground level's tabulated quadrupole moment Q of +547 mb (Stone, IAEA, INDC(NDS)-0833, 2021).", "At Au the isomer shift comes out as +6.82 mm/s.", "By Löwdin's projections in the DFT code, Au's d orbitals hold 9.65 electrons, and dxy + dx²−y² − (dxz + dyz)/2 − dz² is +0.05, with z along the axis of Vzz. These counts move charge from anions to cations, so they compare only between sites with like neighbours, and to about 0.03 electron. A positive imbalance makes Vzz more positive, but uneven p orbitals, which aren't counted, often outweigh it.", "The isomer shift is against a source in Pt, from the density at the nucleus by a straight line that is fitted to the measured shifts of 12 sites. It misses those by nearly a fifth of their range, so the shift isn't given as a value."]}, "run_times": {"this_property": ["r²SCAN single point with electric field gradients (10 atoms, 1,408 k-points): 3.0 min on 4 vCPUs (Intel Xeon).", "r²SCAN single point with electric field gradients on a coarser k-mesh as a check (10 atoms, 648 k-points): 78 s on 4 vCPUs (Intel Xeon).", "r²SCAN single point (10 atoms, 350 k-points): 35 s on 4 vCPUs (AMD EPYC).", "Together these used 20 vCPU-minutes."]}}